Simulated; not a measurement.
{"formula": "CaC8O4F4·4H2O", "space_group": "P2_1/m", "property": "refractive index and optical absorption", "method": {"name": "r²SCAN+rVV10 by independent particles, moved to HSE06's gap, without excitons, local fields, phonons or spin–orbit coupling", "program": "dft", "known_error": "In our tests on 54 crystals with direct gaps over 1.2 eV, it missed the refractive index measured below the gap by 3% on average, while Abbe numbers were about a quarter too high, and absorption near the edge was often only half the measured."}, "notes": ["Local fields would lower the index and the absorption most for light polarised perpendicular to its layers. In our tests on four layered semiconductors, that index less the one within the layers was 0.2 to 0.6 too high, so a large birefringence may be half the real one, and a small one many times too small or of the wrong sign.", "Coordinates of k are in the reciprocal axes of the conventional cell.", "The remaining notes are on the crystal's structure and ground state.", "The gap in r²SCAN+rVV10 is typically 20 to 30% too narrow, by our tests."], "structure": {"cell": {"a": 3.582, "b": 22.436, "c": 6.624, "beta": 93.19}, "sites": [["Ca", "2e", 0.0755, 0.25, 0.4283], ["H", "4f", 0.0169, 0.2158, 0.8552], ["H", "4f", 0.3904, 0.6654, 0.3168], ["H", "4f", 0.4584, 0.6457, 0.542], ["H", "4f", 0.4229, 0.7154, 0.9065], ["C", "4f", 0.0345, 0.5617, 0.9615], ["C", "4f", 0.0721, 0.6273, 0.9193], ["C", "4f", 0.0792, 0.0409, 0.8538], ["C", "4f", 0.115, 0.5195, 0.8163], ["O", "2e", 0.1304, 0.25, 0.7909], ["O", "2e", 0.5503, 0.25, 0.1833], ["O", "4f", 0.0749, 0.1471, 0.2415], ["O", "4f", 0.2593, 0.6576, 0.0514], ["O", "4f", 0.4175, 0.6802, 0.4557], ["F", "4f", 0.1684, 0.0793, 0.71], ["F", "4f", 0.2439, 0.5366, 0.64]], "relaxed_in": "r²SCAN+rVV10", "starting_structure": "a measured one from the Crystallography Open Database"}, "values": {"refractive_index_at_long_wavelengths": 1.68, "electronic_permittivity": 2.83, "refractive_index_at_589_nm": 1.72, "refractive_index_at_589_nm_by_polarisation": {"nearly perpendicular to the bc plane": 1.54, "at 4° from c": 1.78, "along b": 1.81}, "birefringence_at_long_wavelengths": 0.242, "birefringence_at_589_nm": 0.275, "abbe_number": 27, "onset_of_direct_absorption_at_1_per_μm_eV": 4.63, "onset_above_band_gap_eV": 0.06, "onset_of_direct_absorption_at_10_per_μm_eV": 4.65, "direct_absorption_at_589_nm_per_μm": 0, "efficiency_of_an_ideal_solar_cell_0.5_μm_thick_by_direct_absorption_percent": 0.0}, "ground_state": {"method": "r²SCAN+rVV10", "program": "dft", "energy_above_hull_meV_per_atom": 215, "magnetic_order": "none"}, "notes_on_the_results": {"notes": ["Every transition is moved up by 0.93 eV, which makes the least direct gap 4.63 eV, as in HSE06. The band gap in HSE06 is 4.56 eV, and without phonons nothing is absorbed between the two.", "The transition across r²SCAN+rVV10's least direct gap, at the zone-boundary point k = (0.5, 0, −0.5), is weak: its Kane energy 2|p|²/m is 0.53 eV, as a mean over polarisations. Several states lie at each end, and the Kane energy is summed over those at one end. The first transition at that point whose mean Kane energy is 1 eV or more lies 0.37 eV higher. But absorption is strong just above that gap, so the transition across the least direct gap doesn't describe the edge.", "Some polarisation reaches 1 per μm at 4.63 eV, and at 4.95 eV all of them do, a spread of 0.32 eV. The first polarisation lies at 11° from c and the last at 29° from a, 75° apart.", "Up to 12 eV, the mean ε₂, smoothed by 0.1 eV, has 6 peaks, of which the lowest in energy and the most prominent are 4.5 at 5.0 eV, 4.7 at 6.2 eV, 2.8 at 7.7 eV and 1.5 at 8.6 eV.", "The onsets share the error of HSE06's gap. In our tests on crystals other than halides to which it gave 4 to 6 eV, HSE06 missed 14 measured band gaps by 0.4 eV on average, nearly always too narrow, and 28 edges of absorption by as much, either way.", "The remaining notes are on the crystal's structure and ground state.", "Its volume ends 7% smaller than in the measured structure from which it began. The calculation leaves out thermal and zero-point expansion."]}, "run_times": {"this_property": ["HSE06 single point with band energies (58 atoms, 15 k-points, bands at 8 k-points): 39 s on 16 vCPUs (AMD EPYC).", "r²SCAN+rVV10 single point with independent-particle optics (58 atoms, 32 k-points, 270 bands, k·p interpolation between the k-points): 52 s on 16 vCPUs (AMD EPYC).", "r²SCAN+rVV10 single point with independent-particle optics (58 atoms, 32 k-points, 1 k-point for the optics, 96 empty bands): 42 s on 16 vCPUs (AMD EPYC).", "Together these used 35 vCPU-minutes."]}}